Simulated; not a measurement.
{"formula": "ScAg2", "space_group": "I4/mmm", "property": "surface energy and work function", "of": {"face": "(1 0 1)", "terminations": ["half a plane of Ag, with Ag at 1.10 Å beneath it as cut", "half a plane of Ag, with Sc at 1.09 Å beneath it as cut"]}, "method": {"name": "r²SCAN on a slab", "program": "dft", "known_error": "In our r²SCAN tests, work functions were 0.2 eV too low on average and up to 0.7 (37 faces of 16 crystals), and five elements' mean surface energies within 21% of measurement; compounds' are untested."}, "notes": ["The surface stress is rough: in our test on one face of a metal, it went from 0.8 to 1.9 N/m with the mesh and the thickness.", "The cut leaves half of one plane on each side, and a face that ends in a whole plane can have very different values.", "The cut breaks 26.6 Sc–Ag (2.91 to 2.97 Å), 14.8 Ag–Ag (2.91 to 2.97 Å) and 5.9 Sc–Sc (3.53 Å) bonds per nm², for the two new faces together.", "The slab's two sides differ, so its energy and stress are their means, and any pair of numbers is in the order of the terminations.", "The slab is bare and stoichiometric. A learned potential (PET-OMat) chose its cut and starting positions, from which r²SCAN relaxed it, with its middle held. A reconstruction may have been missed, and no other thickness was tried."], "values": {"mean_surface_energy_J_per_m2": 1.57, "work_function_eV": [4.0, 3.8], "mean_tensile_surface_stress_averaged_over_directions_N_per_m": 1.2, "outer_atoms_move_out_from_slab_middle_A": [{"Ag": -0.11}, {"Ag": -0.13}]}, "structure": {"cell": {"a": 3.535, "c": 8.911}, "sites": [["Sc", "2a", 0, 0, 0], ["Ag", "4e", 0, 0, 0.3331]], "relaxed_in": "r²SCAN", "starting_structure": "a calculated one from the Materials Project", "slab": {"atoms": 30, "thickness_A": 16.4, "surface_cell": {"a": 3.53, "b": 9.59, "gamma": 90.0}}}, "ground_state": {"method": "r²SCAN", "program": "dft", "energy_above_hull_meV_per_atom": 0, "magnetic_order": "none"}, "notes_on_the_results": {"notes": ["Another cut of this face gives 1.55 J/m², as the mean of its two sides."]}, "run_times": {"this_property": ["The learned potential PET-OMat, first guess at the structure, which DFT may not use (3 atoms): 6 s on 4 vCPUs (Intel Xeon).", "The learned potential PET-OMat, screening and relaxations of candidate slabs, 3 runs (at most 112 atoms): from 16 s (1 face) to 62 s (12 faces) on 16 vCPUs (Intel Xeon), summing to 96 s.", "r²SCAN relaxation in a fixed cell, 4 runs (cell with vacuum): from 12 s (12 atoms, 121 k-points, 3 steps) to 84 s (30 atoms, 44 k-points, 4 steps) on 16 vCPUs (AMD EPYC), summing to 2.7 min.", "r²SCAN single point, 3 runs (cell with vacuum): from 21 s (18 atoms, 121 k-points) to 1.7 min (30 atoms, 96 k-points) on 16 vCPUs (AMD EPYC), summing to 3.0 min.", "r²SCAN single point, 5 runs: from 25 s (3 atoms, 3,146 k-points) to 39 s (6 atoms, 1,920 k-points) on 4 vCPUs (AMD EPYC), summing to 2.6 min.", "Together these used 2.1 vCPU-hours.", "These runs were for 4 cuts of its faces together."]}}